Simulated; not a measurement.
{"formula": "AlTi4N3", "space_group": "P6_3/mmc", "property": "the elastic constants, and the bulk, shear and Young's moduli", "method": {"name": "small strains, starting from the crystal as relaxed in MS2", "program": "VASP 6.6.1", "run_in": "MS2", "as_run": ["VASP strained the relaxed crystal, in MS2."], "in_general": "The cell is strained slightly along each independent direction, its atoms are relaxed, and the elastic constants are read from the stresses, in the ground state's own method and magnetic order. The moduli are Hill's means for a dense polycrystal at 0 K. They say how a perfect crystal gives at first, and nothing of when it yields or breaks. Our DFT code, VASP or ABINIT gives the forces and stresses, and our own scripts fit the constants to them. Outside our DFT code they also relax the atoms, and they correct VASP's stress for its cutoff."}, "notes": ["VASP strained the relaxed crystal, in MS2."], "values": {"bulk_modulus_in_GPa": 214, "shear_modulus_in_GPa": 164, "Young's_modulus_in_GPa": 391}, "structure": {"cell": {"a": 2.976, "c": 23.344}, "sites": [["Al", "2c", "1/3", "2/3", 0.25], ["Ti", "4e", 0, 0, 0.1545], ["Ti", "4f", "1/3", "2/3", 0.0539], ["N", "2a", 0, 0, 0], ["N", "4f", "1/3", "2/3", 0.6053]], "relaxed_in": "MS2", "starting_structure": "a measured one from the Crystallography Open Database"}, "notes_on_the_results": {"notes": ["Elastic constants in GPa (atoms relaxed under strains of about 2%, x along a and y in the plane of a and b): C₁₁ = 435, C₁₂ = 109, C₁₃ = 111, C₃₃ = 393, C₄₄ = 173.", "A polycrystal, by Hill's mean: bulk modulus 214 GPa, shear modulus 164 GPa, Young's modulus 391 GPa, Poisson's ratio 0.19."]}, "run_times": {"this_calculation": ["The learned potential PET-OMat, finite-difference Hessian to precondition DFT's relaxation, 4 runs (16 atoms): 7 to 8 s each on 4 vCPUs (AMD EPYC), summing to 31 s.", "VASP, MS2 relaxation in a fixed cell for the elastic constants, 2 runs (16 atoms, 1,083 k-points, 3 steps): 16 to 18 min each on 16 vCPUs (AMD EPYC).", "VASP, MS2 relaxation in a fixed cell for the elastic constants, 2 runs (16 atoms, 1,083 k-points, 5 steps): 66 to 67 min each on 32 vCPUs (AMD EPYC).", "Together these used 80 vCPU-hours."]}}